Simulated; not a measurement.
{"formula": "BaSnO3", "space_group": "Pm-3m", "property": "a U for most anions' p and metals' d shells, and the gap", "method": {"name": "ACBN0, starting from the crystal as relaxed in r²SCAN", "program": "Octopus 16.4; Quantum ESPRESSO 7.5", "run_in": "PBEsol+U by ACBN0", "as_run": ["Octopus calculated a U, less its J, for each shell below, from its own orbitals and occupations by ACBN0, self-consistently in PBEsol, without spin or spin–orbit coupling and with no atom moved."], "by_quantity": ["band gap: PBEsol with ACBN0's U's"], "in_general": "ACBN0 gives most anions' p shells and most metals' filled or filling d shells a U, from their Hartree–Fock energy, self-consistently in PBEsol without spin–orbit coupling. Its orbitals aren't orthogonalised, which can change gaps by 1 eV. A magnet starts from its ground state's order, and its orbitals' states aren't searched. On 67 crystals, four magnetic, our tests missed measured gaps by 0.5 eV on average, and by up to 2.4. Octopus calculates the U's and the bands, and Quantum ESPRESSO checks the gap with the same U's. Our own scripts read the gaps from them."}, "notes": ["Octopus calculated a U, less its J, for each shell below, from its own orbitals and occupations by ACBN0, self-consistently in PBEsol, without spin or spin–orbit coupling and with no atom moved.", "Hubbard U: Sn 4d 16.84 and O 2p 7.55 eV. No other shell gets one. A state counts towards a U by its share on that shell, so the U is smaller, often by half, where the shell's band mixes with another.", "The band edges were sought on the k-mesh, and at the ground state's own edges and nearest valleys."], "structure": {"cell": {"a": 4.131}, "sites": [["Ba", "1a", 0, 0, 0], ["Sn", "1b", 0.5, 0.5, 0.5], ["O", "3c", 0, 0.5, 0.5]], "relaxed_in": "r²SCAN", "starting_structure": "a measured one from the Crystallography Open Database"}, "values": {"band_gap_by_ACBN0_in_eV": 3.14, "mean_U_of_the_most_electronegative_anion's_p_shell_by_ACBN0_in_eV": 7.5}, "notes_on_the_results": {"notes": ["Band gap: those U's give 3.14 eV (Quantum ESPRESSO, which checks it, gives 3.17 eV). It is indirect, and the least direct one is 3.56 eV. In plain PBEsol, on the same structure, the gap is 0.72 eV."]}, "run_times": {"this_calculation": ["Octopus, PBEsol ACBN0 self-consistent DFT+U ground state with a second run without U (5 atoms, 4×4×4 k-mesh, 24×24×24 real-space grid): 74 s on 16 vCPUs (Intel Xeon)."]}}